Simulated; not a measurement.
{"title": "Electromigration: the electrons' wind on dissolved Ir as it jumps into a vacancy of Al", "method": "Plane-wave PAW DFT, at 570 eV with a Fermi–Dirac smearing of 0.1 eV and no spin–orbit coupling, in a cell of 64 sites at the cold lattice. r²SCAN relaxed this named jump's ends, from shaken starts, and its path, by a nudged elastic band of five images, and searched its start and top for lower electronic states. Other routes through the crystal weren't searched here. On a spline through that band, and with no further relaxation, 13 images (half of them by symmetry) gave self-consistent Hamiltonians on 5×5×5 k-points, which the program projected on s, p and d orbitals on 2×2×2. The highest energy is that of a parabola through the top three. The wind is from our own script, and not from that program. It sets each Hamiltonian into the infinite crystal, solves for the scattered waves at the Fermi level (broadened by 0.06 eV) to all orders, fills them as a current would with one relaxation time for all, and sums their work on the atom and its yielding neighbours. Between images it interpolates the Hamiltonians by a cubic, and takes more points of that wherever the force peaks. PBEsol, RPBE and LAK take the same path, scaled to each one's own volume of the crystal, and start from the same spin state. This is a jump in the bulk, whereas atoms in a thin line mostly move along its boundaries and faces. LAK's energies aren't given.", "our tests": "From cells of 64 sites to ones of 108 or 125, r²SCAN's K changed by 1 to 11% for the own atoms of Al, Cu and Mo, by 9 µΩ·cm (over half of a value near zero) for Rh's, and by 40% for Ni in NiAl. From about 100 sites to twice as many, it changed by 7% for that jump and by 4% for one of Al in CuAl2. Twice as many images changed it by 2% or less for Mn in Cu and Nb in Al3Nb, by 3 and 12 µΩ·cm (17% and nearly all, of values near zero) for Ir in IrAl and Rh in RhSi, and by 6 to 48% for Co in Cu, Rh, Ir, W and Co2Si, whose electronic state seems to switch on the way. A band of 11 images changed it by at most 5% in five crooked jumps, and twice the broadening raised Mo's by 11%. On unrelaxed jumps in PBEsol, a rough second route through the program's own linear response gave the force at the top within about 15% in Cu and Al and 35% in Mo. The single relaxation time is untested, and matters most where electrons and holes nearly cancel.", "lab check": "This method missed its lab check. Against 14 firmly measured effective charges times resistivities, nearly all in noble or simple metals, the main method had the wrong sign in 1 (sodium, whose cold cell distorted), and erred by a factor of 1.7 on average, with a wrong sign counted as tenfold. Against 14 less certain ones it had the wrong sign in 4, and the factor was 3.3. In transition metals its sign was wrong in 3 of 4. Most measurements include the direct force, and laboratories differ severalfold. We found none for Ru, Mo, Rh, Ir, W or a compound.", "host": {"formula": "Al", "structure": "fcc", "space group": "Fm-3m (225)", "a, b and c in r²SCAN, Å": [3.995, 3.995, 3.995]}, "jump": {"sites": "from the Al site to another", "length, Å": 2.83, "in units of a, b and c": [0.0, 0.5, 0.5], "its path, in r²SCAN": "The path bends 0.7 Å off the straight line."}, "result": {"about": "K is the current's work over the whole jump, divided by the jump's length, the charge e and the current density. It's negative where the atom is pushed along the electrons' flow, towards the anode, and K over the metal's resistivity is the wind's part of this jump's effective charge Z*. The field's direct force isn't in it. An element's measured Z* combines all the jumps that carry it through the crystal, and a solute's also has the flow of vacancies around it.", "the wind's coefficient K, in µΩ·cm, for a current along the jump": {"r²SCAN": -650, "PBEsol": -675, "RPBE": -680, "LAK": -655}, "K with the Fermi level 0.05 eV lower and higher, in r²SCAN": [-663, -646], "direction": "As calculated, with the current along the jump, the wind pushes it along the electrons' flow in each method, and their range is 5% of their mean.", "the size of its mean force at 10 MA/cm², in r²SCAN, eV/µm": 0.65, "the highest energy over the start, with no current, eV": {"r²SCAN": 1.66, "PBEsol": 1.47, "RPBE": 1.31}, "rates": {"about": "The common logarithm of (kT/h) exp(−E/kT), per second, for this jump once the vacancy is there, with the highest energy as E. The prefactor is assumed, so it may be a power of ten or two off. In our tests, larger cells changed such barriers by up to 7%, or by up to about 2.5 powers of ten at 105 °C.", "105 °C": {"r²SCAN": -9.2, "PBEsol": -6.7, "RPBE": -4.6}, "400 °C": {"r²SCAN": 0.7, "PBEsol": 2.1, "RPBE": 3.3}}}, "along the path, in r²SCAN": {"the atom's progress along the jump at each image, Å": [-0.14, 0.02, 0.23, 0.5, 0.81, 1.11, 1.41, 1.72, 2.03, 2.33, 2.6, 2.8, 2.97], "energy at each image, eV": [0.0, 0.15, 0.54, 0.95, 1.22, 1.51, 1.66, 1.51, 1.22, 0.95, 0.54, 0.15, 0.0], "K in each stretch between images, µΩ·cm": [-601, -605, -590, -566, -572, -609, -607, -572, -566, -592, -609, -609], "its nearest atoms in r²SCAN, Å": {"at the start": ["1 Al at 2.67", "4 Al at 2.71", "1 Al at 2.74", "3 Al at 2.75", "1 Al at 2.78", "1 Al at 2.79"], "at the top": ["2 Al at 2.40", "2 Al at 2.47", "2 Al at 2.61"]}, "the whole defect's resistivity, µΩ·cm per at.%": {"by our script, with Ziman's formula, along the jump": {"at the start": 6.25, "at the middle image": 6.42}, "at the start, as a mean over directions": {"by that formula": 6.62, "by the program's own solver, in r²SCAN": 6.07}}}, "series": ["The electrons' wind on dissolved Ir in conductors for wiring", "The electrons' wind on atoms that jump 2.83 Å into a vacancy of Al"], "structures, in r²SCAN": {"crystal": {"primitive vectors, Å": [[0.0, 1.9977, 1.9977], [1.9977, 0.0, 1.9977], [1.9977, 1.9977, 0.0]], "atoms, Å": ["Al 0 0 0"], "supercell, in primitive vectors": [[4, 0, 0], [0, 4, 0], [0, 0, 4]]}, "the jump's two sites, Å": [[0.0, 0.0, 0.0], [0.0, 1.9977, 1.9977]], "the atom and its nearest at the start, from its first site": ["Ir -0.003 -0.1 -0.104", "Al 0.002 -1.987 -1.987", "Al -1.959 -1.967 -0.003", "Al 1.961 -0.004 -1.968", "Al -1.965 -0.009 -1.97", "Al 1.961 -1.966 -0.008", "Al -1.824 1.939 0.056", "Al 1.828 1.945 0.049", "Al -1.828 0.05 1.947", "Al 1.83 0.053 1.943", "Al 0 1.945 -1.989", "Al -0.001 -1.989 1.945", "Al 0 -0.004 -4.033", "Al -0.003 -4.029 -0.002", "Al -3.985 0.007 0.009", "Al 3.989 0.006 0.006", "Al 0.004 4.016 0.017", "Al 0 0.019 4.019"], "the atom and its nearest at the top, from its first site": ["Ir 0 1.527 0.47", "Al -2.268 2.085 -0.091", "Al 2.266 2.095 -0.093", "Al 0.003 1.956 -1.961", "Al 0.007 3.958 0.042", "Al 1.761 0.167 1.829", "Al -1.76 0.163 1.831", "Al 1.99 -0.014 -1.957", "Al -1.986 3.955 2.017", "Al -1.999 -0.019 -1.968", "Al 2.002 3.965 2.013", "Al -0.006 -1.996 1.97", "Al -0.002 0.026 3.995", "Al -1.947 2.001 3.954", "Al 1.947 -1.956 -0.006", "Al -1.947 -1.958 -0.007", "Al 1.954 2.008 3.958", "Al 2.034 4.049 -2.044", "Al -2.036 4.044 -2.052", "Al 0 3.995 3.976", "Al 0.002 -1.982 -1.996"]}, "run_times": ["r²SCAN relaxation of the perfect crystal (1 atoms): 3 s on 8 vCPUs (AMD EPYC).", "r²SCAN relaxations and nudged elastic band in the DFT code (63 atoms): 504 s on 16 vCPUs (AMD EPYC).", "r²SCAN single points along a jump, with their models in local orbitals, in the DFT code (63 atoms): 1,143 s on 16 vCPUs (Intel Xeon 6975P-C).", "PBEsol stresses of the perfect crystal, for its volume, in the DFT code (1 atoms): 5 s on 8 vCPUs (AMD EPYC).", "PBEsol single points along a jump, with their models in local orbitals, in the DFT code (63 atoms): 436 s on 16 vCPUs (AMD EPYC).", "RPBE stresses of the perfect crystal, for its volume, in the DFT code (1 atoms): 6 s on 8 vCPUs (AMD EPYC).", "RPBE single points along a jump, with their models in local orbitals, in the DFT code (63 atoms): 1,050 s on 16 vCPUs (AMD EPYC 9755).", "LAK stresses of the perfect crystal, for its volume, in the DFT code (1 atoms): 6 s on 8 vCPUs (AMD EPYC).", "LAK single points along a jump, with their models in local orbitals, in the DFT code (63 atoms): 539 s on 16 vCPUs (AMD EPYC).", "r²SCAN residual resistivity in the DFT code (63 atoms): 45 s on 16 vCPUs (AMD EPYC)."]}